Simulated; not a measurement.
{"formula": "Tl2PbCeI8", "space_group": "P2/m", "property": "Bader charges", "method": {"name": "r²SCAN+rVV10, with Bader's analysis of the density", "program": "our DFT code", "known_error": "In our tests on over 100 crystals, our DFT code's and VASP's mean charges of an element differed by 0.01 e in the median, and by about 0.3 e at most, in perchlorates, where our DFT code's match a calculation with all the electrons."}, "notes": ["A Bader charge is not an oxidation state: in a salt it's usually smaller, and in an alloy it also counts how the atoms share the space.", "Our own script averages the atoms' charges, and gives any maximum of the density on a bond between two like atoms of a non-metal or metalloid to those atoms.", "The values leave out spin–orbit coupling.", "The remaining notes are on the crystal's structure and ground state.", "r²SCAN leaves the 4f electron of trivalent Ce at the Fermi level, which can make an insulator a metal. A partly filled 4f shell has several states in r²SCAN, and a calculation can end in one that is up to 0.1 eV per atom above the lowest.", "Without spin–orbit coupling, the gap in r²SCAN+rVV10 of a compound of Pb, Bi or Po can be far wider than the real one, as it is in PbTe and Bi₂Te₃."], "caution": "The crystal's structure or ground state is in some doubt; see the notes after the results.", "structure": {"cell": {"a": 7.244, "b": 9.237, "c": 8.1, "beta": 90.11}, "sites": [["Tl", "2i", 0, 0.248, 0], ["Pb", "1g", 0.5, 0, 0.5], ["Ce", "1h", 0.5, 0.5, 0.5], ["I", "2m", 0.2657, 0, 0.169], ["I", "2n", 0.2942, 0.5, 0.1814], ["I", "4o", 0.2459, 0.2636, 0.6338]], "relaxed_in": "r²SCAN+rVV10", "starting_structure": "a calculated one from the Alexandria database"}, "values": {"mean_charges_e": {"Tl": 0.6, "Pb": 1.03, "Ce": 1.85, "I": -0.51}, "mean_basin_volumes_Å3": {"Tl": 32.9, "Pb": 27.1, "Ce": 20.6, "I": 52.4}}, "ground_state": {"method": "r²SCAN+rVV10", "program": "our DFT code", "energy_above_hull_meV_per_atom": 90, "magnetic_order": "none"}, "notes_on_the_results": {"notes": ["The remaining notes are on the crystal's structure and ground state.", "Its Ce comes out tetravalent, with no moment, which is doubtful in a compound without N, O, F or Cl: in our tests Ce was trivalent in all 30 such compounds that had a gap and a measured structure, though most of their formulas ask for that. So the real crystal, if it exists, may have moments on Ce, and then a narrower gap or none, whatever the method's usual error."]}, "run_times": {"this_property": ["Our DFT code, r²SCAN+rVV10 single point with Bader charges (12 atoms, 72 k-points): 33 s on 16 vCPUs (Intel Xeon)."]}}